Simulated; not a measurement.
{"formula": "Mn2Mo3O8", "space_group": "P6_3mc", "property": "relaxed structure and ground state", "method": {"name": "MS2", "program": "VASP 6.6.1", "in_general": "The crystal is relaxed with density functional theory in VASP, a plane-wave PAW code, using MS2, a meta-GGA functional, with spin. DFT starts from a learned potential's guess (PET-MAD or PET-OMat) where that lies near the starting structure, and from the starting structure too where the guess goes far. A few collinear magnetic orders are tried wherever a moment survives, and the relaxation keeps the starting symmetry unless such an order lowers it. All this is at 0 K, for perfectly ordered crystals, without zero-point energy, spin–orbit coupling, a Hubbard U or long-range dispersion forces. VASP gives the energies, forces and stresses, and our own optimiser moves the atoms and the cell, with the stress corrected for the finite cutoff. In our tests, runs on one structure settled in states up to 0.17 eV per atom apart, and volumes were up to 8% too small."}, "structure": {"cell": {"a": 5.776, "c": 10.218}, "sites": [["Mn", "2b", "1/3", "2/3", 0], ["Mn", "2b", "1/3", "2/3", 0.4369], ["Mo", "6c", 0.1455, 0.8545, 0.7021], ["O", "2a", 0, 0, 0.0634], ["O", "2b", "1/3", "2/3", 0.8036], ["O", "6c", 0.1645, 0.8355, 0.318], ["O", "6c", 0.4883, 0.5117, 0.5909]], "relaxed_in": "MS2", "starting_structure": "a measured one from the Crystallography Open Database", "before_relaxation": {"space_group": "P6_3mc", "cell": {"a": 5.8, "c": 10.242}, "sites": [["Mn", "2b", "1/3", "2/3", 0], ["Mn", "2b", "1/3", "2/3", 0.4382], ["Mo", "6c", 0.1459, 0.8541, 0.702], ["O", "2a", 0, 0, 0.0642], ["O", "2b", "1/3", "2/3", 0.8036], ["O", "6c", 0.1646, 0.8354, 0.3166], ["O", "6c", 0.4874, 0.5126, 0.5918]]}}, "values": {"volume_Å3_per_atom": 11.35, "density_g_per_cm3": 5.91, "formation_energy_eV_per_atom": -1.904, "band_gap_eV": 0.95, "least_direct_gap_eV": 1.02, "magnetic_order": "ferrimagnetic", "net_spin_moment_μB_per_formula_unit": 0.0, "largest_atomic_spin_moment_μB": 4.01}, "measured": ["Measured at an unlisted temperature: a = 5.800 Å and c = 10.242 Å (Abe et al., Journal of Solid State Chemistry, 2009; COD 1563739). The relaxed volume is 1.1% smaller. In the measured cell, the relaxed fractional coordinates put every atom within 0.02 Å of its measured place."], "notes_on_the_results": {"notes": ["Relaxed Mn₂Mo₃O₈: space group P6_3mc, 26 atoms in the primitive cell, 11.35 Å³ per atom, 5.91 g/cm³", "Neighbours: Mn1 has 4 O at 2.01 Å [MnO₄ tetrahedron, angles 100 to 117°]. Mn2 has 6 O (3 at 2.08 and 3 at 2.21 Å) [MnO₆ octahedron, angles 75 to 98°]. Mo has 6 O at 1.96 to 2.15 Å and 2 Mo at 2.52 Å [MoO₆ octahedron, angles 78 to 101°]. O1 has 3 Mo at 2.03 Å. O2 has 1 Mn at 2.01 Å and 3 Mo at 2.15 Å. O3 has 2 Mo at 1.96 Å and 1 Mn at 2.08 Å. O4 has 2 Mn at 2.01 and 2.21 Å and 2 Mo at 2.08 Å. The shortest Mn–Mo distance is 3.30 Å and Mn–Mn 3.40 Å.", "DFT ends in this structure from the starting structure. From a learned potential's guess it ends with 20 of the 26 atoms over 0.15 Å from their places here, by up to 0.50 Å for O, in a cell that is strained by up to 5%. That is 1371 meV higher for all 26 atoms together, though on another k-mesh.", "Formation energy: −1.904 eV per atom, from antiferromagnetic distorted δ-Mn (space group I4/mmm, not its usual form), bcc Mo (space group Im-3m) and O₂ molecules.", "Magnetism: ferrimagnetic, with no net moment. Spins are opposed in all of the Mn1–Mn2 pairs at 3.40 Å and in all at 4.46 Å. The moments within atomic spheres, whose radii are about 0.4 of each atom's shortest bond and so grow with it, are Mn1 3.88, Mn2 −4.01 μB.", "This is the lowest state found from 11 collinear starts. On the structure relaxed from parallel spins, rougher runs with fewer k-points give the states these energies in meV per Mn, by the share of pairs that are opposed: this order (all of Mn1–Mn2 at 3.40 Å, all at 4.44 Å and none of Mn1–Mn1 at 6.10 Å), −24; all of Mn1–Mn2 at 3.40 Å, none at 4.44 Å and all of Mn1–Mn1 at 6.10 Å, −23; 2/3 of Mn1–Mn2 at 3.40 Å, all at 4.44 Å and 1/3 of Mn1–Mn1 at 6.10 Å, −17.8; parallel, 0. With each relaxed and with the full k-points, this state lies 26 meV per Mn below parallel spins. The list leaves out further states, from −17.5 up.", "Band gap (MS2): 0.95 eV, from the top of the valence bands at M in the spin of the negative moments to the bottom of the conduction bands at a point near k = (0.49, 0, 0) in the other. At their nearest, the two edges' k-points lie 0.01 Å⁻¹ apart. The least direct gap within one spin is 1.02 eV, at M. Here k is in the reciprocal axes of the conventional cell."]}, "run_times": {"this_calculation": ["VASP, MS2 single point, 9 runs (26 atoms, spin-polarised, light settings): from 18 min (32 k-points) to 33 min (18 k-points) on 4 vCPUs (AMD EPYC), summing to 3.4 h.", "VASP, MS2 single point, 49 runs (spin-polarised): from 6.6 min (26 atoms, 48 k-points, light settings) to 2.2 h (52 atoms, 54 k-points, light settings) on 16 vCPUs, summing to 32 h.", "The learned potential PET-OMat, finite-difference Hessian to precondition DFT's relaxation, 14 runs: from 8 s to 24 s (both of those: 26 atoms) on 4 vCPUs, summing to 3.4 min.", "VASP, MS2 relaxation, 11 runs (26 atoms, spin-polarised): from 16 min (32 k-points, 3 steps) to 3.8 h (75 k-points, 5 steps) on 16 vCPUs, summing to 9.7 h.", "VASP, MS2 relaxation, 2 runs (spin-polarised, 5 steps): 2.0 h (52 atoms, 16 k-points) and 4.9 h (26 atoms, 245 k-points) on 32 vCPUs (AMD EPYC).", "VASP, MS2 relaxation, unconverged (52 atoms, 16 k-points, spin-polarised, 26 steps): 9.9 h on 32 vCPUs (AMD EPYC).", "VASP, MS2 single point with band energies (26 atoms, 75 k-points, bands at 79 k-points, spin-polarised): 80 min on 16 vCPUs (AMD EPYC).", "Together these used 1241 vCPU-hours."]}}